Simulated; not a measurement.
{"subject": "Segregation of B as an interstitial to the coincidence interface of Al-terminated θ-CuAl2(001) with Ti(0001)", "series": ["Guests as interstitials at the coincidence interface of Al-terminated θ-CuAl2(001) with Ti(0001), in which the guest changes", "B as an interstitial at the interfaces of CuAl2 (θ phase), in which the other material or the faces that meet changes"], "method": "Plane-wave PAW r²SCAN, at a cutoff of 450 eV, with no spin–orbit coupling, zero-point energy or entropy. The periodic cell has 150 sites and one guest for every 1.08 nm² of the interface, 8.5 Å from its images. Its size is fixed, and its second interface, whose atoms are held, is 12.4 Å away across the CuAl2. The learned potential PET-MAD proposed forms at the interface from 66 starts. r²SCAN relaxed 7 of those forms, mostly the likeliest to be lowest. The perfect crystal, in a cell of 96 sites, was searched likewise. Throughout, the perfect crystal included, the guest is an added atom. It may prefer another sort of site, which isn't compared here. A guest beside a vacancy wasn't tried, and a large one may lie lower there. Nor was it tried on the sites of the Ti or inside that, where it may lie lower. Relaxations ran to 0.015 eV/Å, looser than the program's default, on 4 k-points with a Gaussian smearing of 0.25 eV. Each energy is a single point on 26 k-points, at a smearing of 0.15 eV, with a search for lower electronic states, extrapolated to no smearing. In those the program solves a few k-points and interpolates to the rest, which isn't its default, and the search's trials take a coarser mesh. The other cells' meshes are about as dense. The other methods are such single points on r²SCAN's lowest structures, scaled to their own volume of CuAl2: PBEsol (360 eV, lengths × 1.0011) and RPBE (360 eV, lengths × 1.0199). Neighbours are an element's atoms up to 1.25 times as far as its nearest. A Bader charge is left out where the program warned that the basins are ill-defined. A segregation energy is a form's energy less that of the guest's lowest form in the perfect crystal, so a negative one means that the interface binds it. Whether the guest would dissolve or precipitate isn't tested.", "known_errors": "In our tests on 6 cases at interfaces, twice the area moved the lowest segregation energy by 0.04 eV on average (8% of the mean size, and at most 0.11 eV), and the change in the work of separation by 0.07 eV on average (8% of the mean size, and at most 0.18 eV). Harder searches on other potentials found a form over 0.05 eV lower, in the bulk or at the interface, in none of 20 random cases, and on the faces in 4 of 20. None of those tests had a compound wire or SiO2. An added guest in a conducting compound has many forms. ", "lab_check": "Too few measurements could be compared to pass or fail our segregation energies at interfaces. Against the only one, a loosely measured enthalpy at Al's interface with Al₂O₃, r²SCAN bound the guest too weakly, by 57% of the measured size.", "clean_interface": {"method": "r²SCAN", "surface_cells_of_wire_and_partner": [3, 15], "angle_between_their_shortest_lattice_vectors_deg": 15.0, "wire_strain_percent": 0, "partner_principal_strains_percent": [0.1, -3.6], "wire_thickness_A": 12.4, "partner_thickness_A": 9.3, "wire_atoms_in_a_full_layer": 18, "wire_atoms_added_at_the_interface": 0, "wires_outer_layers": [{"atoms": 18, "spacing_from_the_partners_first_layer_A": 2.48}], "pairs_across_the_interface": {"Al-Ti": {"shortest_A": 2.63, "within_3.37_A": {"pairs_per_nm2": 43.5, "mean_A": 2.87}}, "Cu-Ti": {"shortest_A": 2.8, "within_3.5_A": {"pairs_per_nm2": 5.6, "mean_A": 2.9}}}, "work_of_separation_J_m2": 3.29, "parted_face": "The faces keep the interface's own arrangement or number of atoms, so they aren't both perfect.", "work_of_adhesion_against_a_perfect_face_J_m2": 3.26, "work_of_parting_one_layer_within_the_wire_J_m2": 2.17, "partner": "Every layer of it has distorted, by 0.51 to 0.76 Å.", "doubts": ["Some of these results are doubtful; see the notes after them."], "found_by": "learned potentials' searches over translations and the number of the wire's formula units, with the lowest forms relaxed in r²SCAN. The orientation and termination were chosen, and the interface was kept sharp.", "notes_on_the_results": {"doubts": ["It has an electronic state 0.10 eV a cell below the one in which it was relaxed."]}}, "doubts": ["Some of these results are doubtful; see the notes after them."], "in_the_perfect_crystal": [{"form": "interstitial", "r²SCAN": {"nearest_site_of_the_clean_cell_A": 1.43, "guest_to_neighbours_A": {"Al": [2.01, 2.11, 2.11, 2.31, 2.38], "Cu": [2.34, 2.34]}, "guest_Voronoi_volume_A3": 10.2, "largest_move_of_the_host_A": 0.59, "guest_Bader_charge_e": -2.77}}, {"form": "interstitial", "r²SCAN": {"nearest_site_of_the_clean_cell_A": 1.49, "guest_to_neighbours_A": {"Al": [2.07, 2.12, 2.12, 2.43, 2.44], "Cu": [2.44, 2.44, 2.44, 2.45]}, "guest_Voronoi_volume_A3": 9.8, "largest_move_of_the_host_A": 0.58, "guest_Bader_charge_e": -2.59, "above_the_lowest_eV": 0.23}}], "at_the_interface": [{"form": "interstitial, 1.4 Å from the plane, towards the Ti", "such_places_per_nm2": 0.93, "r²SCAN": {"nearest_site_of_the_clean_cell_A": 1.34, "guest_to_neighbours_A": {"Al": [2.24], "Ti": [2.25, 2.27, 2.31, 2.39, 2.43, 2.48, 2.63]}, "guest_Voronoi_volume_A3": 11.0, "largest_move_of_the_host_A": 1.15, "segregation_energy_eV": -2.21}}, {"form": "interstitial, 0.6 Å from the plane", "such_places_per_nm2": 0.93, "r²SCAN": {"nearest_site_of_the_clean_cell_A": 1.67, "guest_to_neighbours_A": {"Cu": [2.22], "Al": [2.28, 2.32, 2.38, 2.79], "Ti": [2.31, 2.32, 2.55, 2.63]}, "guest_Voronoi_volume_A3": 10.9, "largest_move_of_the_host_A": 1.14, "segregation_energy_eV": -1.86}}, {"form": "interstitial, 0.9 Å from the plane", "such_places_per_nm2": 0.93, "r²SCAN": {"nearest_site_of_the_clean_cell_A": 2.0, "guest_to_neighbours_A": {"Al": [2.21, 2.23, 2.23, 2.49], "Cu": [2.33, 2.39], "Ti": [2.34, 2.36, 2.59]}, "guest_Voronoi_volume_A3": 10.1, "largest_move_of_the_host_A": 0.25, "segregation_energy_eV": -1.65}}, {"form": "interstitial, 0.2 Å from the plane", "such_places_per_nm2": 0.93, "r²SCAN": {"nearest_site_of_the_clean_cell_A": 1.75, "guest_to_neighbours_A": {"Cu": [2.13], "Al": [2.18, 2.21, 2.32], "Ti": [2.26, 2.27, 2.4, 2.78]}, "guest_Voronoi_volume_A3": 10.3, "largest_move_of_the_host_A": 0.57, "segregation_energy_eV": -1.17}}, {"form": "interstitial, 0.4 Å from the plane, towards the Ti", "such_places_per_nm2": 0.93, "r²SCAN": {"nearest_site_of_the_clean_cell_A": 1.53, "guest_to_neighbours_A": {"Al": [2.12, 2.48], "Ti": [2.16, 2.22, 2.25, 2.32, 2.53]}, "guest_Voronoi_volume_A3": 11.0, "largest_move_of_the_host_A": 0.64, "segregation_energy_eV": -1.17}}, {"form": "interstitial, 0.2 Å from the plane", "such_places_per_nm2": 0.93, "r²SCAN": {"nearest_site_of_the_clean_cell_A": 1.9, "guest_to_neighbours_A": {"Cu": [2.14], "Al": [2.18, 2.21, 2.27], "Ti": [2.21, 2.22, 2.56]}, "guest_Voronoi_volume_A3": 10.3, "largest_move_of_the_host_A": 0.43, "segregation_energy_eV": -0.99}}], "lowest_form": {"segregation_energy_eV": {"r²SCAN": -2.21, "PBEsol": -2.5, "RPBE": -2.07}, "agreement": "The methods agree on the sign. In r²SCAN, PBEsol and RPBE the interface binds the guest. They span 0.43 eV, or 17% of the largest."}, "cohesion": {"method": "The cell is parted between its two materials by 13 Å of vacuum, with a dipole correction, and relaxed. The change in the work of separation is the guest's energy on the faces less that in its lowest form at the interface (Rice and Wang's measure), so a positive one strengthens it and a negative one embrittles it. This is ideal brittle parting, with no plasticity, and it matters only as far as the guest gathers there. r²SCAN relaxed 7 of the potential's forms on the faces. The two materials stay joined at the cell's second interface.", "lab_check": "This sort missed its lab check, of the sign of a guest's effect on adhesion. With the guest in the lowest form that counted on either face, r²SCAN (in some cases r²SCAN+rVV10) had the right sign in 12 of 13 cases where it lowers a measured adhesion, and in 6 of 11 where it raises one (3 of 11 before we found values on oxides' faces unsound, and stopped counting them). With the guest kept on the wire's face those were 9 of 13 and 9 of 11. Most of the measurements are loose, and a bare face can be far more reactive than a real one.", "doubts": ["Some of these results are doubtful; see the notes after them."], "with_the_guest_on_the_face_of_the_wire": {"form": "added, 0.9 Å beyond the outermost plane of the face of CuAl2", "r²SCAN": {"guest_to_neighbours_A": {"Cu": [2.1], "Al": [2.15, 2.15, 2.15, 2.15]}, "largest_move_of_the_host_A": 0.47, "guest_Bader_charge_e": -2.59, "change_in_work_function_eV": 0.28, "segregation_energy_eV": -0.12}, "change_in_work_of_separation_eV_per_guest": {"r²SCAN": 2.09, "PBEsol": 2.41, "RPBE": 1.98}, "at_this_coverage": {"r²SCAN": {"J_m2": 0.31, "percent_of_the_clean_work": 9.4}}, "agreement": "The methods agree on the sign. In r²SCAN, PBEsol and RPBE it raises the work of this parting, which may not be the easiest. They span 0.43 eV, or 18% of the largest."}, "with_the_guest_on_the_face_of_the_other_material": {"form": "added, 1.0 Å beneath the outermost plane of the face of Ti", "r²SCAN": {"guest_to_neighbours_A": {"Ti": [2.13, 2.22, 2.28, 2.32, 2.35, 2.39, 2.52]}, "guest_Voronoi_volume_A3": 11.1, "largest_move_of_the_host_A": 1.09, "change_in_work_function_eV": -0.21, "segregation_energy_eV": -2.01}, "change_in_work_of_separation_eV_per_guest": {"r²SCAN": 0.2, "PBEsol": 0.64, "RPBE": 0.38}, "at_this_coverage": {"r²SCAN": {"J_m2": 0.03, "percent_of_the_clean_work": 0.9}}, "agreement": "The methods agree on the sign. In r²SCAN, PBEsol and RPBE it raises the work of this parting, which may not be the easiest. They span 0.44 eV, or 69% of the largest."}, "notes_on_the_results": {"doubts": ["A form on the faces that relaxed about 0.1 eV lower isn't counted, since in it the guest has sunk into the other material, or displaced one of its atoms.", "In r²SCAN, PBEsol and RPBE, on the faces, the cell without the guest is magnetic, and the guest can change its moments.", "The clean CuAl2 parts more easily within itself, so this isn't where the joint would break, and its own atoms may also gain by staying on the other face.", "So its faces are metastable, and the value of a guest that disturbs them is unsure by up to about 0.3 eV."]}}, "structure": {"about": "The lowest form at the interface, relaxed in r²SCAN, in Å, from the guest outwards. The interface is normal to z.", "cell": [[6.001, 6.001, 0.0], [-12.001, 6.001, 0.0], [-1.724, -0.366, 21.631]], "atoms": "B 0.00 0.00 0.00; Al -0.40 -0.11 -2.20; Ti 0.23 1.09 1.95; Ti -1.07 -2.00 -0.20; Ti 1.74 -1.26 -0.85; Ti -2.38 0.20 0.14; Ti 1.97 1.42 -0.13; Ti -0.73 2.29 -0.60; Ti 1.26 -1.49 1.77; Ti -1.26 -1.09 2.43; Ti -2.16 2.22 1.97; Al 0.91 2.53 -2.71; Al 2.82 0.53 -2.56; Al 0.31 -2.97 -2.50; Ti 3.46 0.07 2.09; Ti 1.32 -3.90 -0.11; Cu -1.45 1.82 -3.41; Cu 1.47 -1.18 -3.68; Al -2.45 -2.23 -2.49; Ti 0.01 3.73 1.92; Ti -0.86 -3.77 1.87; Al -3.54 0.80 -2.39; Ti -3.41 2.86 -0.42; Ti 0.62 -0.53 4.40; Ti 4.39 -0.96 -0.39; Ti -3.29 -2.61 1.69; Ti 2.14 1.58 3.82; Ti -4.44 -0.20 1.93; Ti 3.74 -2.61 1.78; Ti -4.59 -1.63 -0.72; Ti -2.69 0.41 4.13; Ti -0.51 1.96 4.51; Al 0.53 0.84 -4.85; Al 3.54 -2.18 -2.69; Ti 4.63 1.60 -0.89; Ti -1.45 5.03 -0.11; Ti 0.88 -3.22 4.10; Al -2.31 4.06 -2.57; Al -2.46 -0.17 -4.78; Al -0.59 -2.11 -4.96; Ti -5.39 0.97 -0.30; Ti 3.07 -1.75 4.36; Ti -1.77 -2.95 4.46; Ti 2.34 -4.78 2.31; Cu -4.44 -1.22 -3.58; Ti 4.07 -4.11 -0.73; Ti -4.74 2.34 2.48; Ti -3.38 4.62 1.84; Al 2.33 -4.91 -2.73; Al -0.50 3.84 -4.78; Cu 4.56 1.81 -3.74; Al 2.50 2.75 -4.93; Al 3.63 -0.31 -5.00; Al 5.57 -0.17 -2.69; Ti -3.01 3.07 4.48; Ti -4.28 -1.82 4.31; Cu 1.49 -1.17 -6.08; Ti 6.16 -0.25 1.76; Cu -1.49 1.82 -5.97; Al 2.46 -3.23 -4.97; Ti -1.45 -0.99 6.28; Al -3.50 2.76 -4.77; Ti 6.11 -2.60 0.42; Al -5.66 3.05 -2.22; Ti 5.31 0.62 4.26; Al -6.44 -0.13 -2.51; Ti -5.34 0.59 4.46; Ti 3.31 0.20 6.17; Ti 1.43 -1.90 6.59; Ti 0.32 0.89 7.02; Ti 5.65 -2.04 3.89; Cu 4.55 -4.17 -3.64; Ti -2.41 1.62 6.65; Al -0.57 -0.21 -7.25; Ti 2.25 2.67 6.39; Al -5.40 0.88 -4.86; Ti -7.02 0.94 1.88; Ti 4.16 -4.24 4.42; Ti -0.36 3.76 6.43; Cu -4.48 -1.19 -6.02; Ti 7.55 -0.61 -0.76; Al 5.57 -2.20 -4.85; Al 0.53 2.76 -7.19; Al 2.44 0.87 -7.27; Cu 4.52 1.80 -6.11; Al -2.40 5.77 -4.87; Al -2.44 -2.14 -7.27; Al 0.57 -3.25 -7.30; Al -3.54 0.87 -7.18; Ti 2.09 -4.61 6.34; Ti -4.16 -0.62 7.01; Ti -0.62 -4.06 7.08; Al 6.60 0.88 -4.98; Al 3.56 -2.14 -7.29; Ti -5.10 2.64 6.15; Cu 7.58 -1.16 -3.61; Al -2.45 3.83 -7.22; Ti -7.50 -0.89 3.99; Ti 4.15 -2.85 6.92; Cu -0.19 -1.76 8.48; Cu 4.54 -4.19 -6.08; Cu 1.47 -1.19 -8.45; Cu -1.52 1.84 -8.43; Ti 5.99 -0.78 6.40; Ti -3.11 4.49 7.07; Ti 7.83 -0.55 4.44; Cu 2.95 1.38 8.45; Al 5.48 -0.28 -7.28; Al -1.71 0.22 9.03; Al 2.49 -5.16 -7.27; Al -2.52 -2.26 8.62; Al 1.56 -0.37 9.31; Al 0.96 2.89 8.98; Al -5.44 2.76 -7.29; Cu -1.55 2.73 8.97; Cu -4.51 -1.19 -8.40; Ti -6.94 0.49 6.64; Al 1.87 -3.22 8.88; Al 0.47 0.83 -9.63; Al -6.51 -0.23 -7.23; Cu 7.54 -1.20 -6.06; Cu 4.52 1.79 -8.47; Al 4.37 -0.61 8.72; Al -2.46 -0.19 -9.49; Al -4.44 1.64 8.64; Al -0.58 -2.17 -9.65; Al 2.46 2.64 -9.53; Al 3.51 -0.24 -9.59; Al -0.43 3.76 -9.61; Al 2.47 -3.21 -9.59; Cu 4.55 -4.22 -8.47; Cu -4.17 -0.67 9.69; Al -0.87 -3.97 9.88; Al -3.56 2.71 -9.74; Cu -5.63 3.79 8.49; Cu -0.30 -1.52 10.80; Al -6.74 -0.87 8.87; Al -3.50 4.07 9.82; Cu 2.75 1.39 10.78; Cu -3.15 1.46 10.73; Al 5.46 -2.14 -9.64; Al -5.47 0.72 -9.85; Al 7.01 0.20 8.86; Al -2.40 5.73 -9.56; Cu 7.55 -1.23 -8.49; Al 6.54 0.80 -9.60; Cu -4.33 -1.45 -10.74; Cu 2.67 -4.56 10.79; Cu -8.62 0.71 8.60; Al -7.17 2.30 9.69; Cu 5.82 -1.49 10.72"}, "notes_on_the_results": {"doubts": ["A form that counts at the interface moves three or more of the host's atoms by over 0.6 Å in this narrow cell, so its energy may depend on the coverage. ", "In r²SCAN, at the interface, the cell without the guest is magnetic, which may be an artefact."]}, "run_times": ["relaxations with the learned potential PET-MAD, which propose the guest's sites, 4 runs (96 to 150 atoms): 154 to 358 s each on 16 vCPUs (AMD EPYC).", "r²SCAN relaxation, 22 runs (96 to 151 atoms): 84 to 1,224 s each on 8 vCPUs (AMD EPYC, AMD EPYC 9755, Intel Xeon).", "r²SCAN single point, with a search for lower electronic states, in the DFT code, 3 runs (96 to 97 atoms): 322 to 406 s each on 8 vCPUs (AMD EPYC).", "PBEsol stresses of the perfect crystal, for its lattice, in the DFT code (6 atoms): 51 s on 16 vCPUs (AMD EPYC).", "PBEsol single point, with a search for lower electronic states, in the DFT code, 2 runs (96 to 97 atoms): 158 to 214 s each on 8 vCPUs (AMD EPYC).", "RPBE stresses of the perfect crystal, for its lattice, in the DFT code (6 atoms): 49 s on 16 vCPUs (AMD EPYC).", "RPBE single point, with a search for lower electronic states, in the DFT code, 2 runs (96 to 97 atoms): 138 to 186 s each on 8 vCPUs (AMD EPYC).", "r²SCAN single point, with a search for lower electronic states, in the DFT code (150 atoms): 2,812 s on 16 vCPUs (AMD EPYC).", "r²SCAN single point, with a search for lower electronic states, in the DFT code, 6 runs (151 atoms): 1,101 to 2,929 s each on 32 vCPUs (AMD EPYC, AMD EPYC 9755).", "PBEsol single point, with a search for lower electronic states, in the DFT code, 2 runs (150 to 151 atoms): 480 to 1,008 s each on 16 vCPUs (AMD EPYC, Intel Xeon).", "RPBE single point, with a search for lower electronic states, in the DFT code, 2 runs (150 to 151 atoms): 1,023 to 1,180 s each on 16 vCPUs (AMD EPYC, Intel Xeon).", "r²SCAN relaxation, 6 runs (150 to 151 atoms): 1,164 to 11,298 s each on 16 vCPUs (AMD EPYC, Intel Xeon).", "r²SCAN relaxation, 9 runs (150 to 151 atoms): 38 to 116 s each on one H100.", "r²SCAN single point, with a search for lower electronic states, in the DFT code (150 atoms): 88 s on one H200.", "r²SCAN single point, with a search for lower electronic states, in the DFT code, 2 runs (151 atoms): 106 to 111 s each on one H100.", "PBEsol single point, with a search for lower electronic states, in the DFT code, 2 runs (151 atoms): 75 to 84 s each on one H100.", "PBEsol single point, with a search for lower electronic states, in the DFT code (150 atoms): 78 s on one H200.", "RPBE single point, with a search for lower electronic states, in the DFT code, 2 runs (151 atoms): 101 to 186 s each on one H100.", "RPBE single point, with a search for lower electronic states, in the DFT code (150 atoms): 129 s on one H200."]}